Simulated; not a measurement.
{"material": "amorphous SiO₂/largely crystalline HfO₂ with an oxide layer of 75% Ba and 25% Nb", "family": "dipole layers between amorphous silica and largely crystalline hafnia", "design": {"dopant": "Nb", "codopant": "Ba", "share": 75}, "added_cations_1e14_per_cm2": {"Ba": 5.44, "Nb": 1.81}, "method": "Learned potentials made this structure. NEP89 quenched the two films, and PET-MAD relaxed them, and then, with every mass set to 25 u, melted the middle of the stack at 5000 K, held it at 3200 K for 4.5 ps, cooled it to 1400 K in 9 ps and then to 100 K, and relaxed it. r²SCAN at 500 eV (PAW, Γ point, dipole correction) then relaxed it for up to 12 steps, towards 0.12 eV/Å. Atoms tagged 0 stayed where the potentials put them, and those tagged 2 moved as one body. The undoped stacks' and crystalline oxides' values were calculated beforehand in the DFT code, with the same PAW files. A threshold shift is the vacuum step of a blank, which is the same stack with a layer of HfO₂, less this stack's.", "check_against_measurements": "This method missed its check: for six elements, differences between mean shifts were 0.32 V off, where 0.25 was allowed and predicting no change gives 0.44. That supports a large change's direction, and not its size. The other quantities are unchecked. No measured shift was compared for Ba. No measured shift was compared for Nb.", "limits": "There is no silicon channel, gate metal or fixed charge, and the layer was put at the interface by hand. The potentials have no explicit long-range electrostatics. PET-MAD's energies favour large dipoles more than r²SCAN's do, so it probably exaggerates differences between layers. The slab's free faces can set its gap. The melt's height is fixed by an assumed volume for each oxide, which the added thickness mostly repeats.", "note": "This is one small glass. Its step scatters from glass to glass by 0.6 to 1.2 V, depending on the layer, so only the mean of many is a prediction. A state's shares are as the DFT code divides it among the atoms, and another division would give other shares.", "zero_of_the_shifts": "The blank only adds HfO₂ to HfO₂, which should shift nothing, yet its vacuum step lies 0.26 ± 0.05 V from that of the stack with no layer, for an unknown cause. So the zero of these shifts is unsure by about that much, and those from the blank were mostly more negative than the measured ones.", "threshold_shift_of_all_cells_V": {"mean": -1.18, "standard_error": 0.075, "cells": 127, "mean_from_the_stack_with_no_layer": -0.92}, "r2SCAN": {"vacuum_step_hafnia_less_silica_eV": -0.427, "slab_gap_eV": 3.731, "highest_filled_state_shares": {"O": 0.95, "Si": 0.0, "Hf": 0.04, "Ba": 0.0, "Nb": 0.0}, "lowest_empty_state_shares": {"O": 0.34, "Si": 0.0, "Hf": 0.07, "Ba": 0.01, "Nb": 0.58}, "threshold_shift_V": -1.427, "largest_force_left_eV_per_angstrom": 0.091, "dopants": {"Ba": {"effective_coordination_number": 6.85, "oxygen_bond_angstrom": 2.75, "share_of_its_oxygens_on_Si": 0.48, "share_of_its_oxygens_on_Hf": 0.62}, "Nb": {"effective_coordination_number": 5.19, "oxygen_bond_angstrom": 1.939, "share_of_its_oxygens_on_Si": 0.18, "share_of_its_oxygens_on_Hf": 0.73}}, "Si_O_Si_bridges": 42, "oxygens_on_one_Si": 12, "O_O_bonds": 0}, "structure_from_the_learned_potentials": {"cell_angstrom": [10.5, 10.5, 29.0], "elements": "O O O O O O O O O O Si O O Si O Si O Si Si Si O O Si O Si Si O O O O O O O O O Si Si Si Si O O O O Si Si Si Si O O O O O O Si O Si Si Si O Si Si O O O Si O O O O O O O Hf O O Hf O O O Hf Hf O Hf O Hf Hf Hf Hf O Hf O O Hf O O O Hf Hf Hf O O O O O O O O O O O O Hf Hf O Hf Hf O O O Hf O O Hf O O O O O Hf O O O O O O Hf O O Hf O O O O Hf Ba Ba Nb O O O O O Ba O O O Ba Ba Nb Ba O O O", "tags": "0000001010011001100101110011100000010111111100110101001010111010101111111112112222111122112121221122222111122212112212111111212121221221221122221111111111111111111", "positions_angstrom": [[5.554, 1.892, 6.046], [6.562, 4.452, 5.538], [10.26, 9.547, 7.483], [0.335, 1.472, 8.602], [4.855, 10.169, 7.41], [3.696, 0.195, 5.07], [0.194, 4.817, 10.105], [0.95, 10.071, 5.156], [1.208, 8.859, 12.1], [6.982, 8.707, 7.511], [5.445, 3.518, 6.34], [1.63, 6.678, 16.517], [4.663, 1.16, 11.121], [2.313, 3.588, 5.974], [0.058, 5.784, 7.749], [3.567, 7.085, 9.443], [5.326, 4.677, 12.522], [0.138, 5.9, 6.134], [1.889, 1.726, 8.206], [5.712, 8.356, 13.472], [4.656, 7.613, 8.315], [0.468, 7.38, 9.931], [1.071, 5.241, 16.037], [8.179, 3.962, 9.452], [2.177, 0.62, 5.53], [10.296, 10.442, 8.812], [10.252, 5.452, 15.102], [2.895, 8.426, 10.021], [9.358, 3.138, 11.686], [8.821, 9.131, 5.452], [3.919, 3.954, 5.882], [5.776, 3.847, 7.93], [0.394, 7.495, 5.784], [2.238, 0.575, 7.138], [6.264, 9.827, 5.27], [5.473, 10.28, 11.174], [7.304, 8.705, 5.898], [3.576, 2.355, 10.885], [0.807, 5.991, 9.157], [7.69, 4.834, 14.874], [9.021, 10.425, 9.872], [6.16, 5.428, 9.96], [4.94, 9.327, 12.372], [4.967, 5.029, 11.027], [7.601, 5.665, 5.98], [6.919, 4.729, 8.734], [8.382, 9.895, 11.309], [6.814, 9.305, 14.232], [7.612, 5.646, 7.602], [4.034, 6.343, 10.808], [9.173, 5.46, 5.533], [9.063, 10.292, 12.74], [2.057, 3.175, 7.521], [10.387, 9.056, 5.94], [0.969, 9.95, 9.792], [5.102, 0.3, 5.926], [8.742, 6.062, 14.977], [5.566, 8.991, 8.276], [2.415, 6.089, 8.818], [1.375, 8.588, 10.562], [9.215, 4.358, 10.68], [7.103, 7.134, 5.443], [6.505, 7.18, 12.662], [1.957, 2.213, 5.107], [8.071, 6.998, 12.226], [1.336, 4.87, 5.624], [5.653, 9.483, 9.791], [8.337, 8.283, 11.25], [4.252, 3.705, 10.355], [8.488, 5.637, 11.465], [2.632, 1.778, 9.666], [6.996, 0.237, 11.496], [2.853, 2.73, 14.466], [8.798, 9.611, 16.323], [8.448, 6.918, 20.313], [1.505, 7.189, 22.398], [4.655, 7.824, 14.548], [3.451, 4.114, 18.257], [8.504, 5.823, 23.874], [10.255, 4.524, 23.503], [5.007, 1.94, 22.401], [5.007, 5.82, 23.87], [10.203, 5.852, 19.765], [1.528, 1.716, 20.21], [0.923, 0.7, 16.079], [8.316, 8.211, 17.833], [6.753, 9.772, 23.5], [6.758, 4.527, 23.501], [3.487, 9.38, 18.163], [6.824, 0.363, 19.681], [6.753, 8.3, 22.108], [3.467, 1.644, 18.413], [1.504, 1.938, 22.402], [1.382, 4.478, 19.771], [1.504, 8.629, 23.923], [8.503, 0.57, 23.878], [5.05, 8.205, 18.824], [10.211, 0.492, 19.77], [10.253, 9.774, 23.501], [3.256, 3.049, 22.117], [10.255, 3.05, 22.115], [8.502, 8.629, 23.92], [5.008, 3.38, 23.927], [1.347, 9.704, 19.52], [6.674, 6.955, 18.317], [6.511, 9.446, 18.032], [5.056, 4.354, 20.229], [5.001, 0.57, 23.873], [10.255, 8.299, 22.111], [3.255, 8.301, 22.111], [7.301, 1.31, 15.135], [8.504, 7.188, 22.396], [3.207, 5.558, 19.817], [8.678, 4.614, 19.31], [5.004, 7.188, 22.396], [3.256, 4.524, 23.503], [10.194, 7.39, 18.378], [1.506, 5.819, 23.871], [3.491, 6.882, 18.297], [6.891, 5.534, 19.751], [8.699, 9.738, 19.284], [2.211, 0.75, 14.472], [1.715, 8.072, 18.114], [2.036, 2.34, 16.385], [8.506, 3.381, 23.928], [8.482, 1.593, 20.248], [10.252, 5.771, 21.915], [5.013, 6.878, 20.337], [8.505, 1.937, 22.403], [6.351, 1.657, 18.174], [1.504, 3.378, 23.93], [3.247, 0.522, 21.916], [6.252, 4.266, 18.041], [3.255, 5.773, 21.917], [10.25, 0.522, 21.918], [3.186, 0.203, 19.787], [5.004, 8.628, 23.924], [6.752, 0.522, 21.917], [1.692, 2.939, 18.398], [5.11, 1.73, 20.33], [1.502, 0.569, 23.875], [6.756, 5.772, 21.913], [6.758, 3.051, 22.114], [3.253, 9.775, 23.501], [8.46, 3.156, 17.1], [7.079, 3.006, 13.016], [8.374, 10.418, 14.716], [2.815, 2.576, 12.311], [4.658, 2.753, 14.994], [8.88, 7.036, 13.638], [1.618, 6.974, 20.165], [2.218, 4.611, 15.022], [5.0, 0.356, 16.157], [9.95, 1.108, 14.838], [8.342, 6.968, 16.243], [5.044, 9.711, 20.162], [2.066, 8.085, 14.249], [0.601, 1.206, 12.043], [5.019, 3.026, 18.848], [5.148, 5.395, 15.657], [0.12, 1.467, 17.974], [0.561, 4.33, 17.294], [1.3, 9.337, 16.56]]}, "structure_after_r2SCAN": {"cell_angstrom": [10.5, 10.5, 29.0], "elements": "O O O O O O O O O O Si O O Si O Si O Si Si Si O O Si O Si Si O O O O O O O O O Si Si Si Si O O O O Si Si Si Si O O O O O O Si O Si Si Si O Si Si O O O Si O O O O O O O Hf O O Hf O O O Hf Hf O Hf O Hf Hf Hf Hf O Hf O O Hf O O O Hf Hf Hf O O O O O O O O O O O O Hf Hf O Hf Hf O O O Hf O O Hf O O O O O Hf O O O O O O Hf O O Hf O O O O Hf Ba Ba Nb O O O O O Ba O O O Ba Ba Nb Ba O O O", "tags": "0000001010011001100101110011100000010111111100110101001010111010101111111112112222111122112121221122222111122212112212111111212121221221221122221111111111111111111", "positions_angstrom": [[5.554, 1.892, 6.046], [6.562, 4.452, 5.538], [10.26, 9.547, 7.483], [0.335, 1.472, 8.602], [4.855, 10.169, 7.41], [3.696, 0.195, 5.07], [0.317, 4.668, 9.978], [0.95, 10.071, 5.156], [1.28, 8.844, 12.092], [6.982, 8.707, 7.511], [5.445, 3.518, 6.34], [2.26, 6.608, 16.088], [4.705, 1.036, 11.133], [2.313, 3.588, 5.974], [0.058, 5.784, 7.749], [3.586, 7.039, 9.425], [5.39, 4.648, 12.504], [0.138, 5.9, 6.134], [1.889, 1.726, 8.206], [6.162, 8.29, 13.455], [4.656, 7.613, 8.315], [0.523, 7.277, 9.972], [1.692, 5.166, 15.649], [8.181, 3.889, 9.368], [2.177, 0.62, 5.53], [10.296, 10.442, 8.812], [10.891, 5.284, 14.656], [2.913, 8.37, 10.03], [9.476, 3.026, 11.514], [8.821, 9.131, 5.452], [3.919, 3.954, 5.882], [5.776, 3.847, 7.93], [0.394, 7.495, 5.784], [2.238, 0.575, 7.138], [6.264, 9.827, 5.27], [5.595, 10.207, 11.191], [7.304, 8.705, 5.898], [3.749, 2.311, 10.752], [0.866, 5.932, 9.126], [8.278, 4.749, 14.564], [8.962, 10.448, 9.729], [6.234, 5.488, 9.962], [5.21, 9.195, 12.407], [5.057, 4.989, 11.002], [7.601, 5.665, 5.98], [6.919, 4.729, 8.734], [8.487, 9.884, 11.191], [7.326, 9.25, 14.056], [7.612, 5.646, 7.602], [4.03, 6.239, 10.774], [9.173, 5.46, 5.533], [9.33, 10.307, 12.495], [2.057, 3.175, 7.521], [10.387, 9.056, 5.94], [0.94, 9.887, 9.784], [5.102, 0.3, 5.926], [9.378, 5.93, 14.622], [5.566, 8.991, 8.276], [2.457, 6.058, 8.751], [1.386, 8.534, 10.563], [9.317, 4.248, 10.522], [7.103, 7.134, 5.443], [6.839, 7.05, 12.648], [1.957, 2.213, 5.107], [8.364, 6.937, 12.051], [1.336, 4.87, 5.624], [5.712, 9.44, 9.794], [8.455, 8.272, 11.105], [4.539, 3.604, 10.25], [8.654, 5.581, 11.243], [2.745, 1.738, 9.59], [7.104, 0.209, 11.477], [3.428, 2.671, 14.139], [9.589, 9.506, 16.008], [9.215, 6.827, 19.788], [2.303, 7.078, 21.911], [5.206, 7.834, 14.644], [4.205, 3.992, 17.78], [9.303, 5.712, 23.387], [11.053, 4.413, 23.016], [5.805, 1.828, 21.914], [5.805, 5.709, 23.383], [10.993, 5.713, 19.277], [2.319, 1.607, 19.742], [1.534, 0.575, 15.679], [9.085, 8.045, 17.505], [7.551, 9.661, 23.013], [7.556, 4.416, 23.014], [4.249, 9.263, 17.742], [7.61, 0.238, 19.22], [7.552, 8.189, 21.621], [4.22, 1.525, 17.929], [2.302, 1.827, 21.915], [2.182, 4.366, 19.35], [2.302, 8.518, 23.436], [9.301, 0.46, 23.391], [5.826, 8.097, 18.361], [10.974, 0.358, 19.324], [11.051, 9.663, 23.014], [4.054, 2.938, 21.63], [11.053, 2.939, 21.628], [9.3, 8.518, 23.433], [5.806, 3.269, 23.44], [2.119, 9.598, 19.079], [7.411, 6.805, 17.848], [7.305, 9.32, 17.611], [5.818, 4.218, 19.774], [5.8, 0.459, 23.386], [11.053, 8.188, 21.624], [4.053, 8.19, 21.624], [7.883, 1.229, 14.952], [9.302, 7.077, 21.909], [4.004, 5.447, 19.337], [9.443, 4.493, 18.878], [5.802, 7.077, 21.909], [4.054, 4.413, 23.016], [10.999, 7.306, 17.982], [2.304, 5.708, 23.384], [4.282, 6.744, 17.781], [7.656, 5.401, 19.28], [9.466, 9.614, 18.901], [2.779, 0.682, 14.074], [2.49, 7.965, 17.677], [2.632, 2.245, 15.99], [9.304, 3.27, 23.441], [9.258, 1.493, 19.768], [11.05, 5.66, 21.428], [5.784, 6.753, 19.852], [9.303, 1.826, 21.916], [7.085, 1.53, 17.73], [2.302, 3.266, 23.444], [4.045, 0.411, 21.43], [7.004, 4.14, 17.594], [4.053, 5.662, 21.43], [11.049, 0.41, 21.431], [3.96, 0.093, 19.331], [5.802, 8.517, 23.437], [7.55, 0.411, 21.43], [2.426, 2.834, 17.981], [5.858, 1.601, 19.858], [2.3, 0.458, 23.388], [7.555, 5.661, 21.426], [7.556, 2.94, 21.627], [4.051, 9.664, 23.014], [9.188, 3.04, 16.672], [7.302, 2.945, 12.89], [8.932, 10.344, 14.496], [2.966, 2.693, 12.102], [5.251, 2.57, 14.632], [9.373, 6.951, 13.317], [2.434, 6.863, 19.681], [2.879, 4.544, 14.704], [5.519, 0.204, 15.791], [10.51, 1.042, 14.491], [9.179, 6.845, 15.915], [5.824, 9.592, 19.705], [2.692, 7.955, 13.874], [0.847, 1.231, 11.93], [5.778, 2.886, 18.388], [5.636, 5.326, 15.465], [0.83, 1.367, 17.56], [1.231, 4.293, 16.95], [2.082, 9.261, 16.144]]}, "run_times": ["melt and quench of 2 cells with the learned potential PET-MAD, 64 runs (163 atoms): 2,901 to 10,385 s each on 4 vCPUs (AMD EPYC, Intel Xeon).", "r²SCAN relaxation, 127 runs (163 atoms): 127 to 1,508 s each on 16 vCPUs (AMD EPYC, Intel Xeon).", "HSE06 single point, 4 runs (163 atoms): 476 to 915 s each on 16 vCPUs (AMD EPYC, Intel Xeon)."]}